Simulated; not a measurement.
{"formula": "Tl3BSe3", "space_group": "P2_1/m", "property": "point defect", "of": {"defect": "F on Se's site", "site": ["Se", "4f", 0.2456, 0.5822, 0.1669]}, "method": {"name": "HSE06 supercell at one k-point, with the atoms held where r²SCAN+rVV10 left them after a search in PBEsol, and corrected for its size", "program": "VASP 6.6.1, with our DFT code for the band gap and the permittivities, and pydefect 0.10.1 for the correction"}, "notes": ["Charges from +1 to −1 were calculated, in a supercell of 56 atoms whose images lie 12.2 Å apart. There, at one mean-value k-point, away from Γ, VASP relaxed twelve defect structures with PBEsol, and then, with r²SCAN+rVV10, the best at each charge that the defect held. A relaxation stops, often at its first step in the second functional, once it is predicted to gain under 4 meV more in the first or 8 meV in the second, and that gain is counted. One that runs out of steps may have up to 50 meV left. The size correction (after Kumagai and Oba) uses a static permittivity of 22 to 32 by axis. Of two sites it is on the one that is lowest at a charge of +1, by 0.04 eV in PBEsol. Its other charges were started only there, and on another site its levels may differ.", "Only the nearest neighbours are listed, so longer bonds may be left out.", "A shallow level's depth isn't the hybrid's own, since the model takes its mass and permittivity from the study in r²SCAN.", "The remaining notes are on the crystal's structure and ground state.", "Without spin–orbit coupling, a narrow gap in r²SCAN+rVV10 of a compound of Sb, Te, Hg or Tl can be too wide as well as too narrow.", "With spin–orbit coupling a gap in r²SCAN+rVV10 is usually too narrow, so it needn't be nearer the real one than the gap without."], "caution": "Some of these results are doubtful; see the notes after them.", "values": {"host_band_gap_eV": 1.23, "stable_charges": [1, 0], "transition_levels": [{"charges": "+1/0", "above_valence_band_eV": 1.23, "below_conduction_band_eV": 0.0, "kind": "shallow donor"}]}, "structure": {"cell": {"a": 5.546, "b": 10.098, "c": 6.832, "beta": 97.01}, "sites": [["Tl", "2e", 0.1921, 0.25, 0.0201], ["Tl", "4f", 0.2679, 0.5571, 0.6672], ["B", "2e", 0.6071, 0.25, 0.7389], ["Se", "2e", 0.3106, 0.25, 0.5519], ["Se", "4f", 0.2456, 0.5822, 0.1669]], "relaxed_in": "r²SCAN+rVV10", "starting_structure": "a measured one from the Crystallography Open Database"}, "ground_state": {"method": "r²SCAN+rVV10", "program": "our DFT code", "energy_above_hull_meV_per_atom": 0, "magnetic_order": "none"}, "notes_on_the_results": {"notes": ["VASP then ran HSE06 on two of the defect's structures and on the perfect cell, with the atoms held. Those are the states that were stable in r²SCAN or might become so, and the hybrid hasn't tested any other charge. The valence-band top is the perfect cell's highest level, moved by r²SCAN's step from its k-point to the true top, and the gap of 1.2 eV is HSE06's by our DFT code. These values leave out spin–orbit coupling, which narrows the ground state's gap by 0.14 eV.", "As the Fermi level rises through the gap, the defect's charge goes from +1 to 0. (+1/0) is shallow: no deeper state of its electron was found, and a hydrogen-like model with a calculated band mass of 0.28 free-electron masses binds it by under 0.01 eV. No negative state was found to be stable in the gap.", "Counting from the valence-band top, the study from r²SCAN+rVV10's energies, in the same gap, has (+1/0) shallow, under 0.01 eV from the conduction-band bottom by a hydrogen-like model.", "At a charge of +1, it has 1 B at 1.36 Å, where Se had 1 B at 1.96 Å, and lies 0.5 Å off the site.", "In HSE06 some of the charge is in a band at a charge of 0, so that state is left out.", "These further numbers aren't settled. A state at a charge of 0 isn't counted, since some of the charge is in a band. If it is counted, then by HSE06's own states, at +1 and 0, (+1/0) lies 0.18 eV inside the conduction band. The energy of so spread an electron depends on the cell. At its one k-point, the perfect crystal's lowest empty level lies 0.29 eV above the conduction-band bottom, and the electron gains up to 0.09 eV by exchange with itself."], "on_the_method": {"known_error": "Twenty donors' levels were 0.13 eV from measured ones on average, but the eight deeper than 0.1 eV were 0.3 off and the worst 1.2."}}, "run_times": {"this_property": ["Our DFT code, r²SCAN single point (14 atoms, 24 k-points): 13 s on 4 vCPUs (AMD EPYC).", "Our DFT code, r²SCAN single point (14 atoms, 108 k-points): 11 s on 16 vCPUs (AMD EPYC).", "Our DFT code, r²SCAN single point with band energies, 3 runs (14 atoms, 24 k-points): from 10 s (bands at 57 k-points) to 13 s (bands at 78 k-points) on 16 vCPUs (AMD EPYC), summing to 33 s.", "Our DFT code, HSE06 single point with band energies (14 atoms, 40 k-points, bands at 5 k-points): 4.2 min on 16 vCPUs (AMD EPYC).", "Our DFT code, r²SCAN single point with band energies (14 atoms, 72 k-points, bands at 4 k-points): 17 s on 4 vCPUs (AMD EPYC).", "Our DFT code, r²SCAN DFPT Γ-point phonons, permittivity and Born charges with their ground state (14 atoms, 60 k-points, further k-points of its own for the field's response): 2.7 min on 16 vCPUs (AMD EPYC).", "pydefect, finite-size charge corrections, 13 runs: 2 to 3 s each on 4 vCPUs, summing to 29 s.", "Its runs, timed or not, include those on the perfect crystal, and the semilocal search for the defect's structures."]}}